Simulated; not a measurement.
{"formula": "La4Ni3O10", "space_group": "I4/mmm", "property": "magnetocrystalline anisotropy and orbital moments", "method": {"name": "r²SCAN with spin–orbit coupling, by second variation with a local stand-in for r²SCAN's exchange–correlation kernel in the spins' response", "program": "dft", "known_error": "On 20 ferromagnetic metals in our tests, given their measured structures and orders, it had the measured easy direction for 15 and the anisotropy constant within a factor of two for 10, but another order can reverse its sign."}, "notes": ["These values belong to the calculated collinear order, which may well not be the real one, and another order would have others.", "The finest k-mesh has 1,600 points, with 119 empty bands and a smearing of 0.1 eV.", "An element's sites are numbered as they come in the structure.", "The remaining notes are on the crystal's structure and ground state.", "A measured crystal that otherwise matches it is reported with a distortion to a lower symmetry, which the calculated one lacks.", "A real form can lie above another if it is made at high pressure or temperature. DFT can also misrank two forms, as r²SCAN puts rutile above anatase, and hcp Co above bcc.", "r²SCAN+U can choose the wrong magnetic order, or give one to a crystal that really has none."], "caution": "The crystal's structure or ground state is in some doubt; see the notes after the results.", "values": {"anisotropy_constant_MJ_per_m3": null}, "structure": {"cell": {"a": 3.845, "c": 27.942}, "sites": [["La", "4e", 0, 0, 0.3017], ["La", "4e", 0, 0, 0.433], ["Ni", "2a", 0, 0, 0], ["Ni", "4e", 0, 0, 0.1397], ["O", "4c", 0, 0.5, 0], ["O", "4e", 0, 0, 0.0682], ["O", "4e", 0, 0, 0.2165], ["O", "8g", 0, 0.5, 0.1392]], "relaxed_in": "r²SCAN+U (U = 2.4 eV on Ni)", "starting_structure": "a calculated one from the Materials Project"}, "ground_state": {"method": "r²SCAN+U", "program": "dft", "energy_above_hull_meV_per_atom": 12, "magnetic_order": "ferromagnetic", "kind_of_order_is_decided_in_this_method": false}, "notes_on_the_results": {"notes": ["None of the figures below is given as a value, since it is an oxide or a halide that comes out as a metal, which is often false and then spoils the anisotropy.", "Spin–orbit coupling is added to the collinear state by second variation. In r²SCAN the spin moments within atomic spheres are Ni1 1.02, Ni2 1.30, O3 0.07 μB. This calculation leaves out the U, so its moments and gap differ from the ground state's. The net spin moment gives μ₀M = 0.23 T.", "The easy axis comes out as c. Spins at right angles to it, along a, cost 0.0248 meV per magnetic atom more, so K = 0.058 MJ/m³.", "Orbital moments within atomic spheres, in second variation, with the spins along c and then along a, and positive where parallel to the atom's spin: Ni1 0.053 and 0.046; Ni2 0.051 and 0.065 μB.", "The remaining notes are on the crystal's structure and ground state.", "The crystal lies 12 meV per atom above another structure of this formula, a measured one (COD 1521522) in space group Cmce.", "The magnetic order is undecided, since the lowest states are too close to rank with confidence.", "The Ni ions lie on a symmetry axis and, by a rough count from the net moment, may have their d level partly filled, and no run started from a Jahn–Teller distortion that alternates from ion to ion. So r²SCAN+U could have missed a gap that needs such a distortion, or an order of the orbitals or charges.", "The crystal comes out as a metal with its U, which suits insulators: a U favours moments, and an order of charges or orbitals that would open a gap can be missed."]}, "run_times": {"this_property": ["r²SCAN single point with force-theorem magnetic anisotropy, 2 runs (17 atoms, 200 k-points, spin-polarised): 31 s and 57 s (1,600-point k-mesh for the non-self-consistent bands) on 16 vCPUs (AMD EPYC).", "pymatgen, Ewald sums of magnetic dipoles: 1 s on 4 vCPUs (AMD EPYC).", "Together these used 24 vCPU-minutes."]}}